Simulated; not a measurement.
{"formula": "Ga2Al4O8(O2)", "space_group": "Pnnm", "property": "large polarons", "method": {"name": "r²SCAN, by Fröhlich's model and Feynman's solution of it, from the band masses, the Born charges and the vibrations at Γ", "program": "dft", "known_error": "In our tests on six simple semiconductors and halides, the electrons' coupling lay within 20% of the value that follows from measurements in five (listed by Devreese, arXiv:cond-mat/0004497) and was half of it in CuCl (whose measured phonon we took from memory), and holes, edges of d or f bands and compounds of Pb, Bi or Po weren't tested."}, "notes": ["Masses are in electron masses, at the polar phonons' energy from each band edge, and α is the Fröhlich coupling. The model leaves out short-range forces, which can trap a carrier whatever its α.", "Here k is in the reciprocal vectors of the cell that is given.", "The remaining notes are on the crystal's structure and ground state.", "The gap in r²SCAN is typically 20 to 30% too narrow, by our tests."], "caution": "Some of these results are doubtful; see the notes after them.", "structure": {"cell": {"a": 7.838, "b": 8.345, "c": 5.875}, "sites": [["Ga", "4g", 0.1984, 0.2794, 0], ["Al", "4e", 0, 0, 0.2493], ["Al", "4g", 0.2073, 0.7004, 0], ["O", "4g", 0.006, 0.5869, 0], ["O", "4g", 0.1019, 0.8844, 0], ["O", "4g", 0.3821, 0.4057, 0], ["O", "8h", 0.1757, 0.1609, 0.2556]], "relaxed_in": "r²SCAN", "starting_structure": "a calculated one from the Alexandria database"}, "values": {"electron_frohlich_coupling": null, "electron_polaron_binding_meV": null, "electron_polaron_mass_m_e": null, "hole_frohlich_coupling": null, "hole_polaron_binding_meV": null, "hole_polaron_mass_m_e": null, "mean_longitudinal_polar_phonon_meV": null}, "ground_state": {"method": "r²SCAN", "program": "dft", "energy_above_hull_meV_per_atom": 111, "magnetic_order": "none"}, "notes_on_the_results": {"notes": ["A vibration at Γ is imaginary, at 39i cm⁻¹, so the crystal would distort. That vibration's kinetic energy is 98% O.", "ε∞ is 2.82. What follows is for the undistorted crystal, and leaves out any vibration that stays imaginary with the long wave's own field. By the others, 1/ε∞ − 1/ε₀, as a mean over directions, is 0.193. The longitudinal polar modes that screen most lie between 57 and 116 meV. Of all this, only ε∞ counts as a value.", "Electrons, at a point near k = (0, 0.33, 0): the conductivity mass is 1.2, and α uses ⟨√m⟩² = 1.3. Summed over the polar modes, α is 2.84, and with a mean phonon of 84 meV the length √(ħ/2mω) is 6.0 Å. The polaron is bound by 247 meV, and its mass is 2.2. None of these numbers for the electrons counts as a value, since the crystal would distort.", "Holes, at Γ: the conductivity mass is 3.1, and α uses ⟨√m⟩² = 5.3. Summed over the polar modes, α is 5.77, and with a mean phonon of 84 meV the length √(ħ/2mω) is 2.9 Å. The polaron is bound by 538 meV, and its mass is 14. By direction and band, the masses run from about 2.8 to 9.9 or more, so one mass stands for them only roughly. The polaron's binding and mass are unsure, since so strongly coupled a carrier may well trap itself and hop, which a large polaron's model doesn't describe. None of these numbers for the holes counts as a value, since the crystal would distort, and since in some directions their band turns back short of the energy at which its mass is fitted, which can make the conductivity mass several times too light."]}, "run_times": {"this_property": ["r²SCAN DFPT Γ-point phonons, permittivity and Born charges with their ground state (32 atoms, 24 k-points, further k-points of its own for the field's response): 4.0 min on 4 vCPUs (Intel Xeon 6975P-C).", "r²SCAN single point with band energies, 2 runs (32 atoms, 24 k-points): 14 s (bands at 56 k-points) and 19 s (bands at 98 k-points) on 16 vCPUs (AMD EPYC).", "r²SCAN single point with band energies, 3 runs (32 atoms, 24 k-points): from 14 s (bands at 7 k-points) to 18 s (bands at 10 k-points) on 4 vCPUs (AMD EPYC), summing to 48 s.", "Together these used 28 vCPU-minutes."]}}